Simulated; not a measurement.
{"formula": "TaPd5Pt2", "space_group": "Pbam", "property": "optical response and colour of a metal", "method": {"name": "r²SCAN", "program": "dft", "known_error": "In our tests on 21 metals, its reflectance near 633 nm missed the measured one by 4 percentage points in the median, but by 19 to 28 in copper, TiN and AuAl₂, and in an earlier test by 38 in VN."}, "notes": ["The spectrum is that of independent particles, without local fields or spin–orbit coupling. The free electrons' damping isn't calculated, but taken as 0.1 eV. The transitions between bands are smeared by 0.1 eV, and their lifetimes, which would smooth peaks and dips, are left out.", "A reflectance is a flat surface's at normal incidence, and the colour is that of its mirror reflection in daylight. They and ε are means over polarisations. The film is free-standing and has that mean ε, and the sunlight is AM1.5G. The sphere is far smaller than the wavelength, and a value for a range is a mean over photon energy.", "The lowest plasmon is taken as the first energy at which ε₁ rises through zero with an ε₂ under 2, or under 5 if that zero is sharp. The strongest peak of energy loss can lie far higher. Over 8 eV ε₁ often grazes zero, so the plasmon can be many eV wide, and another zero could have counted. Its energy hasn't been tested against measurement."], "values": {"unscreened_plasma_energy_of_free_electrons_eV": 3.67, "least_unscreened_plasma_energy_over_polarisations_eV": 2.96, "polarisation_of_plasmon_and_onset": "along a", "lowest_plasmon_eV": 22.25, "interband_onset_eV": null, "reflectance_percent": {"450 nm": 61, "550 nm": 64, "633 nm": 66, "650 nm": 66}, "permittivity_at_633_nm": {"ε1": -8.0, "ε2": 33}, "interband_ε2": {"0.5 eV": 70, "0.75 eV": 65, "1 eV": 62, "1.25 eV": 56, "1.5 eV": 46, "2 eV": 32, "3 eV": 19, "5 eV": 5.9}, "plasmonic_quality_−ε1/ε2_at_633_nm": 0.24, "colour_CIELAB": {"L*": 84, "a*": 1, "b*": 3, "C*": 3}, "sunlight_absorbed_by_an_opaque_piece_percent": 34, "daylight_through_a_10_nm_film_percent": 15, "width_of_hyperbolic_range_eV": 0.0, "absorption_of_a_small_sphere_in_water_um2_per_um3": {"400 to 700 nm": 11, "700 to 1350 nm": 2.9}, "mean_interband_ε2_from_800_to_2500_nm": 60}, "structure": {"cell": {"a": 5.589, "b": 11.133, "c": 3.904}, "sites": [["Ta", "2a", 0, 0, 0], ["Pd", "2c", 0, 0.5, 0], ["Pd", "4g", 0.0029, 0.2445, 0], ["Pd", "4h", 0.2475, 0.6253, 0.5], ["Pt", "4h", 0.2422, 0.8802, 0.5]], "relaxed_in": "r²SCAN", "starting_structure": "a calculated one from the Open Quantum Materials Database"}, "ground_state": {"method": "r²SCAN", "program": "dft", "energy_above_hull_meV_per_atom": 5, "magnetic_order": "none"}, "notes_on_the_results": {"notes": ["The free electrons' plasma energy is 3.67 eV (4.6 along a, 3.3 along b and 3.0 along c). The plasmon is given for light polarised along a, where the crystal conducts best. That polarisation's ε₁ first rises through zero at 8.51 eV, but with an ε₂ of 2.3 that is too damped to count as a plasmon. With such a loss a zero counts only if its width is under a fifth of its energy, and this one's width is 4.49 eV. The lowest zero that is sharp, or has little loss, is the plasmon at 22.25 eV.", "For light polarised along a, the ε₂ of the transitions between bands is already over 1 at 0.3 eV, the lowest energy that is looked at, so no onset is given. A clear window, in which it stays under 1 just above the plasmon, is looked for only where the plasmon lies under 5 eV.", "At 633 nm, depending on the polarisation, it reflects 63% along a, 66% along b and 69% along c, a contrast of 6 points.", "The absorption of a small sphere of it in water has no strong, clear peak between 0.5 and 5 eV, but rises to 87 μm² per μm³ by 5 eV. The sphere's plasmon needs ε₁ near −3.5 and a small ε₂.", "From 0.39 eV to 1.61 eV, ε₁ is negative for one polarisation and positive for another. But to count as hyperbolic it has to be larger in size than ε₂ in both, and no such range is 0.05 eV wide. Within that stretch it comes nearest at 0.59 eV, where ε is −23 + 76i along a, 17 + 82i along b and 22 + 79i along c."]}, "run_times": {"this_property": ["r²SCAN single point with independent-particle optics (16 atoms, 252 k-points, 126-point k-mesh for the optics, 296 bands, k·p interpolation between the k-points): 5.2 min on 4 vCPUs (Intel Xeon)."]}}